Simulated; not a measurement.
{"material": "amorphous In₆₃Sn₂₃Si₈W₆ oxide", "nominal_atomic_percent": {"In": 22.95, "O": 63.57, "Si": 2.91, "Sn": 8.38, "W": 2.19}, "how_its_cells_were_made": "The learned potential PET-MAD-S 1.6 cooled 6 melts of about 98 atoms (starting temperature 3600 to 4300 K) at 78 to 95 K/ps, with its pressure corrected to DFT's, to 45% of their starting temperature, and then to 300 K in a few ps. VASP, in r²SCAN+rVV10 without spin, then relaxed each glass's atoms and volume at 0 K. Springs kept the hot anions from pairing. So fast a quench leaves more disorder than a real glass has, and the composition may really crystallise or unmix.", "cell": "Number 6 of 6. One cell's values scatter about the glass's.", "atoms_in_the_cell": {"In": 22, "O": 61, "Si": 3, "Sn": 8, "W": 2}, "structure": {"method": "A learned potential's quench, last relaxed in r²SCAN+rVV10 by our DFT code.", "cubic_cell_side_angstrom": 10.746, "positions_angstrom": {"In": [[5.18, 0.27, 8.8], [10.28, 8.38, 2.05], [2.69, 10.22, 3.38], [4.8, 1.88, 5.24], [8.37, 7.74, 5.21], [2.73, 2.68, 7.41], [7.69, 10.29, 0.85], [1.47, 10.07, 10.1], [10.67, 0.12, 5.68], [7.16, 2.36, 7.54], [10.65, 0.82, 2.37], [10.68, 1.89, 8.61], [5.2, 4.15, 9.51], [5.42, 4.61, 2.47], [0.5, 7.79, 7.95], [7.85, 0.38, 4.17], [4.25, 9.58, 0.65], [5.11, 7.79, 6.26], [8.62, 3.49, 4.57], [2.59, 2.52, 0.3], [1.51, 3.67, 4.19], [6.89, 7.19, 10.52]], "O": [[2.79, 8.07, 0.5], [0.94, 9.03, 6.2], [4.24, 6.22, 2.61], [8.9, 2.96, 8.74], [4.78, 1.73, 7.33], [3.43, 0.12, 9.9], [6.11, 10.67, 3.13], [2.36, 8.78, 8.53], [1.48, 8.3, 3.38], [7.35, 4.75, 3.53], [5.0, 8.16, 9.94], [9.06, 7.06, 0.53], [10.56, 3.76, 5.38], [10.41, 9.33, 9.18], [6.71, 5.54, 1.06], [3.22, 8.12, 5.52], [9.95, 6.16, 8.57], [5.8, 0.19, 0.24], [7.14, 0.23, 8.01], [6.83, 6.66, 6.4], [1.83, 5.71, 3.84], [8.95, 7.24, 3.23], [1.69, 0.76, 7.19], [4.11, 6.68, 7.88], [10.02, 4.43, 2.77], [1.09, 0.54, 4.06], [4.05, 5.69, 10.4], [0.88, 9.95, 1.38], [6.9, 5.75, 8.97], [1.5, 6.12, 6.84], [8.4, 4.64, 6.7], [0.94, 4.22, 0.31], [8.8, 0.58, 10.1], [4.57, 3.26, 0.89], [1.63, 6.56, 9.52], [5.17, 2.72, 3.41], [9.89, 2.22, 1.08], [9.62, 0.52, 7.44], [9.0, 9.71, 5.05], [0.83, 3.58, 7.89], [4.76, 9.54, 7.34], [7.09, 2.0, 5.45], [6.3, 8.38, 4.47], [0.65, 6.67, 1.4], [7.33, 1.93, 1.58], [8.57, 8.62, 7.37], [6.46, 2.52, 9.61], [1.08, 1.37, 10.2], [9.46, 1.63, 4.07], [3.7, 0.07, 5.1], [3.5, 0.73, 1.81], [3.36, 3.25, 9.25], [7.68, 9.02, 9.85], [6.57, 8.55, 1.68], [5.95, 4.17, 7.32], [4.22, 8.92, 2.72], [9.04, 10.13, 2.34], [10.14, 6.76, 5.74], [9.21, 4.43, 0.45], [1.23, 2.81, 2.29], [3.05, 3.14, 5.42]], "Si": [[5.82, 9.0, 3.06], [10.66, 3.61, 1.47], [7.06, 5.36, 7.38]], "Sn": [[8.25, 2.54, 10.61], [2.48, 6.88, 2.2], [10.64, 5.87, 10.43], [10.49, 5.01, 6.94], [1.4, 7.2, 5.15], [2.86, 9.85, 6.73], [5.35, 1.58, 1.76], [8.48, 5.67, 2.09]], "W": [[8.64, 9.94, 8.53], [3.45, 7.08, 9.48]]}}, "density": {"method": "The volume that VASP's r²SCAN+rVV10 gave after the learned potential's quench.", "known_error": "It was 4% from the measured density (root mean square) in 45 oxide glasses and dense films.", "g_per_cm3": 6.56}, "thermal_conductivity": {"method": "Calculated by the harmonic theory of Allen and Feldman, in r²SCAN+rVV10 without spin, by our plane-wave PAW DFT code. That relaxed the cell's atoms again at its volume, to 0.003 eV/Å, and found its force constants by perturbation theory, at 500 eV and Γ. They were interpolated to 4×4×4 wavevectors, with the long-ranged forces of the Born charges. A mode's diffusivity sums its couplings to the others by the heat flux, and we gave that sum's delta function a Gaussian's standard deviation of 1.1 meV, which is four spacings of the lower half of the modes. The modes have Bose–Einstein statistics, and the structure is frozen at every temperature. Anharmonicity, the long free paths of sound waves, any electrons' heat and a film's interfaces are left out.", "known_error": "It usually reads low, and it failed its check on films. For about 55 bulk oxide glasses at room temperature, it gave a median 0.8 of the measured value, and 0.65 to 1.1 for eight in ten. About a quarter of those were measured as diffusivities, which we multiplied by our own heat capacities. For 19 oxide and nitride films the median was 0.8 too, but that range was 0.5 to 1.6, and it predicted the changes between one laboratory's films no better than assuming none. In–Zn and In–Ga–Zn oxides read 0.45 to 0.75, and no oxide of Hf or Zr could be checked. Other temperatures are nearly unchecked, and the cold values can be much lower still, as Si₃N₄'s was at 100 K.", "at_300_k_w_per_m_k": 0.72, "along_x_y_and_z_at_300_k_w_per_m_k": [0.757, 0.683, 0.72], "by_temperature_w_per_m_k": {"100 K": 0.406, "150 K": 0.532, "200 K": 0.618, "250 K": 0.678, "300 K": 0.72, "400 K": 0.772, "500 K": 0.8, "600 K": 0.817}}, "dielectric_response": {"method": "Perturbation theory in r²SCAN+rVV10 by our DFT code, on a shifted 2×2×2 mesh, with the ions' part from the harmonic modes at Γ. One soft mode can dominate that part in a cell.", "known_error": "These weren't themselves checked against measurements. In 356 oxide cells both constants were a median 2% above those of a method in VASP, whose static constant erred by about 25% against measured oxides. That one was 1.6 to 1.8 times too high for five of nine films with much La or Zr, and only 0.4 to 0.6 of the four highest measured constants, those of Nb₂O₅, SrTa₂O₆, LaLuO₃ and a bismuth borate.", "electronic_dielectric_constant": 4.24, "static_dielectric_constant": 17.1, "mean_born_charges_e": {"In": 3.35, "O": -2.11, "Si": 3.32, "Sn": 4.03, "W": 6.3}}, "run_times": ["r²SCAN+rVV10 relaxation, perturbation theory with a field and Allen–Feldman sums in our DFT code (96 atoms): 616 s on 16 vCPUs (AMD EPYC)."]}